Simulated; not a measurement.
{"formula": "BiVO4", "space_group": "Pbcn", "property": "point defect", "of": {"defect": "Cl on O's site", "site": ["O", "8d", 0.1467, 0.3076, 0.0436]}, "method": {"name": "r²SCAN supercell at one k-point, searched from several starting structures in PBEsol, relaxed in VASP, given its energies by single points in our DFT code, corrected for its size, and set against HSE06's band edges", "program": "VASP 6.6.1 for the supercells' structures, with our DFT code for their energies, our DFT code for the band edges and the permittivity, and pydefect 0.10.1 for the correction", "known_error": "Twenty donors' levels were 0.15 eV from measured ones on average, but the seven deeper than 0.1 eV were 0.4 off and the worst 1.4; formation energies were 0.5 eV off for Schottky and Frenkel pairs, nearly all in halides, and a like calculation of neutral oxygen vacancies was 0.8 eV off. All those tests but the oxygen vacancies' had VASP's energies for the supercells, and not our DFT code's. The cells weren't relaxed again in our DFT code, which would usually change the energies only slightly. A capture's relaxation and emission peak are more sensitive to that."}, "notes": ["Only the nearest neighbours are listed, so longer bonds may be left out. In such a compound of Bi and V, HSE06's gap may be too wide as well as too narrow, and the levels' depths err with it. The edges' error also passes into the formation energies of charged states, and of those with a shallow or localised carrier.", "The remaining notes are on the crystal's structure and ground state.", "A real form can lie above another if it is made at high pressure or temperature. DFT can also misrank two forms, as r²SCAN puts rutile above anatase, and hcp Co above bcc.", "With spin–orbit coupling a gap in r²SCAN is usually too narrow, so it needn't be nearer the real one than the gap without."], "caution": "Some of these results are doubtful; see the notes after them.", "values": {"host_band_gap_eV": 3.73, "stable_charges": [1, 0], "further_charges_may_be_stable": true, "transition_levels": [{"charges": "+1/0", "above_valence_band_eV": 2.61, "below_conduction_band_eV": 1.12}], "formation_energy_with_fermi_level_at_valence_band_top_eV": {"+1": -1.28, "0": 1.32}, "formation_energy_with_fermi_level_in_mid_gap_eV": 0.58, "growth_for_these_energies": {"favours_the_defect": "most", "chemical_potentials_from_elements_at_0_K_eV": {"Cl": -1.42, "O": -1.95}, "in_equilibrium_with": ["solid V₉O₁₇", "solid V₆O₁₃ from the Materials Project", "solid BiOCl from the Materials Project"]}, "unpaired_electrons": {"+1": 0, "0": 1}, "capture_of_a_carrier": {"charge_before": 0, "captures": "hole", "zero_phonon_line_eV": 2.61, "relaxation_energy_eV": 0.89, "mean_phonon_energy_meV": 67, "huang_rhys_factor": null, "classical_barrier_to_nonradiative_capture_eV": null, "emission_peak_if_radiative_eV": 1.72, "emission_width_at_300_K_eV": 0.62}}, "structure": {"cell": {"a": 5.023, "b": 11.979, "c": 5.307}, "sites": [["Bi", "4c", 0, 0.1148, 0.25], ["V", "4c", 0, 0.3935, 0.25], ["O", "8d", 0.1467, 0.3076, 0.0436], ["O", "8d", 0.2442, 0.0343, 0.9154]], "relaxed_in": "r²SCAN", "starting_structure": "a measured one from the Crystallography Open Database"}, "ground_state": {"method": "r²SCAN", "program": "our DFT code", "energy_above_hull_meV_per_atom": 8, "magnetic_order": "none"}, "notes_on_the_results": {"notes": ["Charges from +1 to −1 were calculated, in a supercell of 96 atoms whose images lie 10.6 Å apart. There, at one mean-value k-point, away from Γ, VASP relaxed ten defect structures with PBEsol, and then, with r²SCAN, the best at each charge that the defect held. A relaxation stops, often at its first step in the second functional, once it is predicted to gain under 4 meV more in the first or 8 meV in the second, and that gain is counted. One that runs out of steps may have up to 50 meV left. The size correction (after Kumagai and Oba) uses a static permittivity taken as 34 to 189 by axis. In our DFT code's perturbation theory with r²SCAN a polar vibration is too near zero in frequency to fix the permittivity, and that vibration is taken as real and very soft. Of two sites it is on the one that is lowest at a charge of +1, by 1.05 eV in PBEsol. Its other charges were started only there, and on another site its levels may differ.", "Aligned by the mean electrostatic potential, HSE06's valence-band top lies 0.52 eV below r²SCAN's, and its conduction-band bottom 0.46 eV above r²SCAN's, whose gap is 2.76 eV with the supercell's settings. These values leave out spin–orbit coupling, which narrows the ground state's gap by 0.16 eV. Unless it is said below, a deep level stays put while those edges move, so its depth changes by that edge's shift.", "The formation energies and levels are from single points in our DFT code with r²SCAN, at the same k-point, on the structures that VASP relaxed: the perfect cell's and the defect's at charges of +1 and 0. The elements' energies are our DFT code's too, as the chemical potentials are. The structures, the spins, the orbitals that decide which states count and the relaxation that follows a capture are VASP's. So are r²SCAN's own gap and band edges above, and the energy by which the perfect crystal traps a carrier, which therefore compares only roughly with the energies here.", "At a charge of +1, it has 1 V at 2.40 Å, 2 Bi at 2.74 to 2.85 Å and 2 O at 2.80 to 2.84 Å, where O had 1 V at 1.67 Å, 2 Bi at 2.54 to 2.66 Å and 2 O at 2.78 to 2.90 Å, and lies 0.3 Å off the site. At a charge of 0, with one unpaired electron and 85% of the atoms' spin on one V, it has 1 V at 2.37 Å, 2 Bi at 2.73 to 2.82 Å and 2 O at 2.85 Å, where O had 1 V at 1.67 Å, 2 Bi at 2.54 to 2.66 Å and 2 O at 2.78 to 2.90 Å, and lies 0.3 Å off the site.", "At a charge of 0 the defect can capture a hole from the valence-band top, which frees 2.61 eV. The atoms then move, by 3.4 amu^½ Å in mass-weighted distance, and give 0.89 eV to phonons, so the emission peaks at 1.72 eV. Of that relaxation, 0.28 eV is the correction for the cell's size, mostly for the ions' polarisation beyond it. The motion and its forces are only those within the cell. By the forces that set off that motion, the phonons' mean energy is 67 meV. That makes the band 0.58 eV wide at half its height in the cold, and 0.62 eV at 300 K. The classical barrier to capture and the Huang–Rhys factor are too sensitive to the small forces that were left on the initial structure to be given. Any error in HSE06's gap passes into these energies. Stiff modes rule the phonons' mean energy, so a Huang–Rhys factor made from it would be a lower bound. The hole is taken from its band's edge, though by this method it first traps itself in this crystal, by 0.15 eV, which would lower the zero-phonon line by as much. In our tests in GaN, this method's emission peaks were 0.15 to 0.9 eV too low.", "At a charge of −1 the extra electrons spread widely from each of the search's usual starting structures that settled in PBEsol, whose conduction band lies too low. So three distorted starting structures were relaxed again at a k-point where that band lies 0.09 eV higher. None gave a settled structure with those electrons localised in the gap. A DX centre isn't ruled out.", "Cl₂ and O₂ are taken as no richer than at 1000 K and 1 bar, and all else is at 0 K. With the Fermi level less than 1.28 eV above the valence-band top its energy is below zero, so it would form until it had pushed the Fermi level back. The supercell's shape and volume were held, and the strain around this Cl reaches its images, so the formation energies may be too high or too low.", "The remaining notes are on the crystal's structure and ground state.", "The crystal lies 8 meV per atom above another structure of this formula, one from the Materials Project in space group I4_1/a.", "Without spin–orbit coupling, a wide gap in r²SCAN of an oxide of Bi is typically within about 10% of the measured edge of absorption."]}, "run_times": {"this_property": ["Our DFT code, r²SCAN single point, 4 runs: from 13 s (24 atoms, 32 k-points) to 2.2 min (96 atoms, 1 k-point, spin-polarised) on 4 vCPUs (Intel Xeon), summing to 5.5 min.", "Our DFT code, HSE06 single point with band energies (24 atoms, 36 k-points, bands at 6 k-points): 3.5 min on 16 vCPUs (AMD EPYC).", "Our DFT code, r²SCAN single point with band energies (24 atoms, 64 k-points, bands at 4 k-points): 14 s on 4 vCPUs (AMD EPYC 9R45).", "Our DFT code, r²SCAN DFPT Γ-point phonons, permittivity and Born charges with their ground state (24 atoms, 48 k-points, further k-points of its own for the field's response): 6.5 min on 16 vCPUs (Intel Xeon).", "Our DFT code, r²SCAN DFPT Γ-point phonons with their ground state (24 atoms, 192 k-points): 4.4 min on 16 vCPUs (Intel Xeon).", "pydefect, finite-size charge corrections, 11 runs: 2 to 3 s each on 4 vCPUs (AMD EPYC), summing to 29 s.", "Its runs, timed or not, include those on the perfect crystal, and any on an element, but not those behind its hull of competing phases."]}}